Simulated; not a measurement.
{"formula": "Ag3InHfTe4", "space_group": "P-43m", "property": "electric field gradients and quadrupole couplings", "method": {"name": "r²SCAN+rVV10", "program": "dft", "known_error": "In our tests on 74 crystals, 83 quadrupole couplings of various elements lay typically 10% from the measured ones, and within 25% four times in five, though small ones can be far off."}, "notes": ["The gradients are for atoms at rest. Vzz is the tensor's principal value of largest size.", "Spin–orbit coupling is left out, which can move the gradients at and beside In, Hf and Te. In our tests it moved some heavy elements' by next to nothing, and Bi's in Bi₂Se₃ by over half.", "The remaining notes are on the crystal's structure and ground state.", "r²SCAN+rVV10 puts Cu's and Ag's filled d levels too high, so such a compound's gap is typically 0.6 to 1.1 eV too narrow, and can close."], "values": {"sites": {"Ag": {"Vzz_1e21_V_per_m2": -2.82, "asymmetry": 0.0, "Vzz_axis": "along ⟨100⟩"}, "In": {"Vzz_1e21_V_per_m2": 0.0}, "Hf": {"Vzz_1e21_V_per_m2": 0.0}, "Te": {"Vzz_1e21_V_per_m2": -8.3, "asymmetry": 0.0}}}, "structure": {"cell": {"a": 6.733}, "sites": [["Ag", "3c", 0, 0.5, 0.5], ["In", "1a", 0, 0, 0], ["Hf", "1b", 0.5, 0.5, 0.5], ["Te", "4e", 0.2669, 0.2669, 0.2669]], "relaxed_in": "r²SCAN+rVV10", "starting_structure": "a calculated one from the Open Quantum Materials Database"}, "ground_state": {"method": "r²SCAN+rVV10", "program": "dft", "energy_above_hull_meV_per_atom": 187, "magnetic_order": "none"}, "notes_on_the_results": {"notes": ["Among the atoms of Ag, Vzz lies along 3 different directions.", "By Löwdin's projections, Ag's d orbitals hold 9.89 electrons, and dxy + dx²−y² − (dxz + dyz)/2 − dz² is +0.02, with z along the axis of Vzz. These counts move charge from anions to cations, so they compare only between sites with like neighbours, and to about 0.03 electron. A positive imbalance makes Vzz more positive, but uneven p orbitals, which aren't counted, often outweigh it."]}, "run_times": {"this_property": ["r²SCAN+rVV10 single point with electric field gradients (9 atoms, 128 k-points): 26 s on 4 vCPUs (AMD EPYC).", "r²SCAN+rVV10 single point (9 atoms, 128 k-points): 26 s on 4 vCPUs (AMD EPYC).", "Together these used 3.5 vCPU-minutes."]}}